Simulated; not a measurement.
{"material": "Y3Ir", "space_group": "Pnma (62)", "method": "Plane-wave PAW DFT in our DFT code, on a perfect, fully ordered crystal, which may really be disordered, or stable only at another pressure or temperature. The main method, r²SCAN, relaxed it at 0 K within its space group, and searched its primitive cell for a lower electronic or magnetic state. Its Fermi surface is in r²SCAN, PBEsol, LAK (the meta-GGA of Lebeda, Aschebrock and Kümmel), HSE06 and r²SCAN with spin–orbit coupling, all from that structure and any moments, with no further search. Spin–orbit coupling is left out unless it's named. The interpolated bands were cut into sheets at a row of energies, for a thermal mean at 295 K, and Chambers's formula was summed over the electrons' semiclassical orbits on them, without magnetic breakdown. Except in any section on phonons, the scattering isn't calculated. Every state is assumed to have either the same mean free path λ or the same relaxation time, whose size then cancels from the weak-field Hall coefficient. In r²SCAN, PBEsol, LAK, HSE06 and r²SCAN with spin–orbit coupling the sheets are the program's coarser ones, since the run with the usual ones failed. The Hall tensors for assumed scattering in r²SCAN, PBEsol, LAK, HSE06 and r²SCAN with spin–orbit coupling, at 295 K, and any bands' parts of them, come instead from further runs, in which our own code summed the weak-field limit of Chambers's formula over the sheets' triangles, with no orbits. Those sheets were cut at the usual accuracy.", "definitions": "The Hall tensor R is that of E = (R B) × J, and is negative for electrons. Its mean is a third of its trace. The Hall density is 1/|eR|, from that mean, and counts the carriers only for a single round pocket. ρλ is the resistivity times an equal path, and its mean is that of the mean conductivity. The Hall mobility is the size of the mean R over the mean resistivity, so in an anisotropic metal it mixes directions. It's left out where the anisotropy is extreme, or puts it above the mobility for every choice of axes. The ballistic conductance is per area of the named plane. x lies along a, y in the plane of a and b, and z at right angles to both.", "tests": "Our tests, as shares of a Hall tensor's largest component (or of 0.5e-10 m³/C, if that is more), for assumed scattering: in the main method, finer meshes and sheets moved about 4,000 metals' tensors at 0 K by a median 0.3%, about one in 100 by over 10%, and the worst by 56%. Our own sum over the triangles stands in for the orbits where the usual sheets failed, where ρλ differs over tenfold between directions, or where the tensors at 0 and 295 K lie very far apart. In PBEsol, VASP with BoltzTraP2 repeated 131 cells of up to 8 atoms within a median 2.5% for equal paths and 5% for equal times, though a tenth were over about 20% off, and the worst 73%. The finer settings moved the mean transverse magnetoresistance at 100 T nm by a median 0.3% of itself and up to 20%, where it's over 0.001%. HSE06's k-mesh is twice as coarse as the others', and neither it nor the phonons' meshes were tested.", "lab_check": "Our Hall coefficients missed their lab check, which was fixed beforehand for equal paths. In 15 nonmagnetic compounds at room temperature, two of them silicides and none an aluminide, the main method's differed from the measured ones by a median 59%, with one sign wrong, and 5 of 14 elements' signs were wrong too. For equal times the compounds' differed by 57%, with no sign wrong. With the phonons' own scattering they differed by 39%, with no sign wrong, in the 14 that gave a value. Most of the measurements are of films or were read off figures, and three doubtful ones were left out. Other studies of three of our worst misses, which we looked for only afterwards, differ from those used by up to tenfold and lie nearer to ours, so these figures may overstate our errors up to twofold.", "series": ["The Ir–Y system: Hall coefficients", "Crystals in Pnma with 4 Ir and 4+8 X in the primitive cell: Hall coefficients", "Crystals in Pnma with 4+8 Y and 4 X in the primitive cell: Hall coefficients"], "doubts": ["Some of these results are doubtful; see the notes after them."], "with_the_phonons'_scattering": "Its phonons weren't calculated, so its stability is unchecked too.", "Hall_coefficient_at_295_K_for_assumed_scattering_1e-10_m3_C": {"r²SCAN": {"equal_mean_free_paths": {"field along a": 4.98, "field along b": -0.929, "field along c": -2.67, "mean": 0.461}, "equal_relaxation_times": {"field along a": 17.2, "field along b": -0.335, "field along c": 13.1, "mean": 10.0}}, "PBEsol": {"equal_mean_free_paths": {"field along a": 6.07, "field along b": 1.63, "field along c": -4.21, "mean": 1.16}, "equal_relaxation_times": {"field along a": 20.6, "field along b": 2.12, "field along c": 12.5, "mean": 11.7}}, "LAK": {"equal_mean_free_paths": {"field along a": 2.45, "field along b": -2.14, "field along c": -2.63, "mean": -0.772}, "equal_relaxation_times": {"field along a": 9.76, "field along b": -1.38, "field along c": 10.9, "mean": 6.42}}, "HSE06": {"equal_mean_free_paths": {"field along a": -3.52, "field along b": -4.44, "field along c": 1.94, "mean": -2.01}, "equal_relaxation_times": {"field along a": 5.76, "field along b": 0.206, "field along c": 18.5, "mean": 8.15}}, "r²SCAN with spin–orbit coupling": {"equal_mean_free_paths": {"field along a": -1.02, "field along b": 7.31, "field along c": -4.08, "mean": 0.738}, "equal_relaxation_times": {"field along a": -6.09, "field along b": -7.83, "field along c": 3.47, "mean": -3.49}}}, "its_mean_for_equal_paths": {"sign": "The methods disagree on its sign.", "range_across_methods_1e-10_m3_C": 3.17, "as_percent_of_their_mean_size": 310.0, "equal_times_give_the_opposite_sign_in": ["LAK", "HSE06", "r²SCAN with spin–orbit coupling"]}, "from_that_mean": {"PBEsol": {"sign": "as of holes", "Hall_density_1e22_per_cm3": 5.36, "Hall_density_per_atom": 1.46, "Hall_mobility_for_each_nm_of_path_cm2_V_s": 0.354}}, "by_band_in_r²SCAN_for_equal_paths": {"about": "The bands near the Fermi level, upwards in energy, but for those with next to no part. Two that a screw axis sticks together on a face of the zone count as one.", "bands": [{"percent_of_the_conductivity": 0.0, "part_of_the_mean_Hall_coefficient_1e-10_m3_C": 0.01}, {"percent_of_the_conductivity": 53.2, "part_of_the_mean_Hall_coefficient_1e-10_m3_C": 11.4}, {"percent_of_the_conductivity": 45.9, "part_of_the_mean_Hall_coefficient_1e-10_m3_C": -10.5}, {"percent_of_the_conductivity": 0.8, "part_of_the_mean_Hall_coefficient_1e-10_m3_C": -0.458}]}, "magnetoresistance": {"about": "The rise of the resistivity in a field, in % and to no finer than 0.001, for equal paths. It depends only on the field times the path. A mean is over fields and currents along x, y and z. These values have no lab check.", "transverse_mean": {"r²SCAN": {"100 T nm": 4.8, "1000 T nm": 100.0}, "PBEsol": {"100 T nm": 4.7, "1000 T nm": 100.0}, "LAK": {"100 T nm": 4.7, "1000 T nm": 97.0}, "HSE06": {"100 T nm": 4.8, "1000 T nm": 110.0}, "r²SCAN with spin–orbit coupling": {"100 T nm": 4.9, "1000 T nm": 120.0}}, "longitudinal_mean": {"r²SCAN": {"100 T nm": 2.2, "1000 T nm": 33.0}, "PBEsol": {"100 T nm": 2.0, "1000 T nm": 30.0}, "LAK": {"100 T nm": 2.2, "1000 T nm": 34.0}, "HSE06": {"100 T nm": 2.0, "1000 T nm": 32.0}, "r²SCAN with spin–orbit coupling": {"100 T nm": 1.6, "1000 T nm": 22.0}}, "in_r²SCAN_at_100_T_nm": {"field along x": {"current along x": 2.2, "current along y": 4.3, "current along z": 6.5}, "field along y": {"current along x": 4.0, "current along y": 2.1, "current along z": 7.0}, "field along z": {"current along x": 3.1, "current along y": 4.0, "current along z": 2.4}}}, "Fermi_surface": {"r²SCAN": {"rho_lambda_1e-16_ohm_m2": {"along a": 34.3, "along b": 33.7, "along c": 29.3, "mean": 32.3}, "mean_speed_1e5_m_s": 1.94, "ballistic_conductance_1e15_S_m2": {"(001)": 0.247, "(100)": 0.227, "(010)": 0.227, "(110)": 0.224, "(101)": 0.234, "(011)": 0.243, "(111)": 0.234}}, "PBEsol": {"rho_lambda_1e-16_ohm_m2": {"along a": 33.8, "along b": 31.7, "along c": 33.2, "mean": 32.9}, "mean_speed_1e5_m_s": 1.75, "ballistic_conductance_1e15_S_m2": {"(001)": 0.227, "(100)": 0.227, "(010)": 0.232, "(110)": 0.229, "(101)": 0.222, "(011)": 0.231, "(111)": 0.227}}, "LAK": {"rho_lambda_1e-16_ohm_m2": {"along a": 33.7, "along b": 31.5, "along c": 27.8, "mean": 30.8}, "mean_speed_1e5_m_s": 2.04, "ballistic_conductance_1e15_S_m2": {"(001)": 0.26, "(100)": 0.233, "(010)": 0.24, "(110)": 0.232, "(101)": 0.245, "(011)": 0.255, "(111)": 0.245}}, "HSE06": {"rho_lambda_1e-16_ohm_m2": {"along a": 42.6, "along b": 34.0, "along c": 27.8, "mean": 33.8}, "mean_speed_1e5_m_s": 2.39, "ballistic_conductance_1e15_S_m2": {"(001)": 0.248, "(100)": 0.193, "(010)": 0.218, "(110)": 0.202, "(101)": 0.225, "(011)": 0.244, "(111)": 0.226}}, "r²SCAN with spin–orbit coupling": {"rho_lambda_1e-16_ohm_m2": {"along a": 74.1, "along b": 71.8, "along c": 64.2, "mean": 69.8}, "mean_speed_1e5_m_s": 1.33, "ballistic_conductance_1e15_S_m2": {"(001)": 0.111, "(100)": 0.103, "(010)": 0.103, "(110)": 0.103, "(101)": 0.108, "(011)": 0.112, "(111)": 0.109}}}, "at_0_K": {"Hall_coefficient_1e-10_m3_C": {"r²SCAN": {"equal_mean_free_paths": {"field along a": 3.89, "field along b": 0.864, "field along c": -2.8, "mean": 0.651}, "equal_relaxation_times": {"field along a": 21.1, "field along b": 1.57, "field along c": 20.1, "mean": 14.2}}, "r²SCAN with spin–orbit coupling": {"equal_mean_free_paths": {"field along a": -60.4, "field along b": 8.41, "field along c": -23.5, "mean": -25.2}, "equal_relaxation_times": {"field along a": -113.0, "field along b": -140.0, "field along c": -63.1, "mean": -105.0}}}, "largest_change_of_a_component_with_finer_meshes_and_sheets_in_r²SCAN": {"equal_mean_free_paths": {"1e-10_m3_C": 0.009, "percent_of_the_largest_component": 0.2}, "equal_relaxation_times": {"1e-10_m3_C": 0.065, "percent_of_the_largest_component": 0.3}}}, "copper_calculated_likewise": {"Hall_coefficient_at_295_K_1e-10_m3_C": {"with_the_phonons'_scattering": {"r²SCAN": -0.399, "PBEsol": -0.389, "RPBE": -0.477}, "equal_mean_free_paths": {"r²SCAN": -0.357, "PBEsol": -0.358, "LAK": -0.35, "HSE06": -0.375}, "equal_relaxation_times": {"r²SCAN": -0.452, "PBEsol": -0.453, "LAK": -0.444, "HSE06": -0.472}}, "transverse_magnetoresistance_at_100_T_nm_percent": {"r²SCAN": 0.027, "PBEsol": 0.027, "LAK": 0.027, "HSE06": 0.028}}, "structure_in_r²SCAN": {"conventional_cell": {"lengths_A": [7.2427, 9.311, 6.4473], "angles_deg": [90.0, 90.0, 90.0]}, "primitive_vectors_A": [[7.2427, 0.0, 0.0], [0.0, 9.311, 0.0], [0.0, 0.0, 6.4473]], "fractional_sites": [["Y", 0.0388, 0.25, 0.1315], ["Y", 0.4612, 0.75, 0.6315], ["Y", 0.9612, 0.75, 0.8685], ["Y", 0.5388, 0.25, 0.3685], ["Y", 0.173, 0.0644, 0.6773], ["Y", 0.327, 0.9356, 0.1773], ["Y", 0.827, 0.5644, 0.3227], ["Y", 0.673, 0.4356, 0.8227], ["Y", 0.827, 0.9356, 0.3227], ["Y", 0.673, 0.0644, 0.8227], ["Y", 0.173, 0.4356, 0.6773], ["Y", 0.327, 0.5644, 0.1773], ["Ir", 0.3847, 0.25, 0.96], ["Ir", 0.1153, 0.75, 0.46], ["Ir", 0.6153, 0.75, 0.04], ["Ir", 0.8847, 0.25, 0.54]]}, "notes_on_the_results": {"doubts": ["In HSE06 the program warned of a possible lower state, with a gap or unpaired spins, though true metals can get that warning too. None was searched for.", "For a field along at least one axis, the Hall coefficient's sign depends on the scattering.", "In r²SCAN its bands' parts of the mean Hall coefficient for equal paths nearly cancel, so unequal scattering could change even its sign.", "In r²SCAN with spin–orbit coupling the Hall tensor's terms change sharply with energy, which our row of energies may not resolve, so at 295 K it may be 10% off or more."]}, "run_times": ["r²SCAN relaxation of the crystal, with a search for lower electronic states, in our DFT code (16 atoms): 2,565 s on 32 vCPUs (Intel Xeon).", "r²SCAN Fermi sheets at 295 K, with their orbits in a magnetic field, in our DFT code, in which at least one calculation stopped for want of memory: 254 s on 16 vCPUs (Intel Xeon).", "r²SCAN Fermi sheets at 295 K, with their orbits in a magnetic field, in our DFT code (16 atoms): 281 s on 16 vCPUs (Intel Xeon).", "r²SCAN Fermi sheets at 0 K, with their orbits in a magnetic field, in our DFT code, 2 runs (16 atoms): 78 to 183 s each on 16 vCPUs (Intel Xeon).", "PBEsol Fermi sheets at 295 K, with their orbits in a magnetic field, in our DFT code, in which at least one calculation stopped for want of memory: 276 s on 16 vCPUs (Intel Xeon).", "PBEsol Fermi sheets at 295 K, with their orbits in a magnetic field, in our DFT code (16 atoms): 135 s on 16 vCPUs (Intel Xeon).", "LAK Fermi sheets at 295 K, with their orbits in a magnetic field, in our DFT code, in which at least one calculation stopped for want of memory: 423 s on 16 vCPUs (Intel Xeon).", "LAK Fermi sheets at 295 K, with their orbits in a magnetic field, in our DFT code (16 atoms): 149 s on 16 vCPUs (Intel Xeon).", "HSE06 Fermi sheets at 295 K, with their orbits in a magnetic field, in our DFT code, in which at least one calculation stopped for want of memory: 986 s on 16 vCPUs (Intel Xeon).", "HSE06 Fermi sheets at 295 K, with their orbits in a magnetic field, in our DFT code (16 atoms): 288 s on 16 vCPUs (Intel Xeon).", "r²SCAN with spin–orbit coupling Fermi sheets at 295 K, with their orbits in a magnetic field, in our DFT code, in which at least one calculation stopped for want of memory: 510 s on 16 vCPUs (AMD EPYC).", "r²SCAN with spin–orbit coupling Fermi sheets at 295 K, with their orbits in a magnetic field, in our DFT code (16 atoms): 324 s on 16 vCPUs (Intel Xeon).", "r²SCAN with spin–orbit coupling Fermi sheets at 0 K, with their orbits in a magnetic field, in our DFT code (16 atoms): 212 s on 16 vCPUs (AMD EPYC).", "r²SCAN Fermi sheets at 295 K, for the sum over their triangles, in our DFT code (16 atoms): 565 s on 16 vCPUs (AMD EPYC).", "PBEsol Fermi sheets at 295 K, for the sum over their triangles, in our DFT code (16 atoms): 1,136 s on 16 vCPUs (Intel Xeon).", "LAK Fermi sheets at 295 K, for the sum over their triangles, in our DFT code (16 atoms): 1,503 s on 16 vCPUs (Intel Xeon).", "HSE06 Fermi sheets at 295 K, for the sum over their triangles, in our DFT code (16 atoms): 797 s on 16 vCPUs (AMD EPYC).", "r²SCAN with spin–orbit coupling Fermi sheets at 295 K, for the sum over their triangles, in our DFT code, in which at least one calculation stopped for want of memory: 332 s on 16 vCPUs (Intel Xeon).", "r²SCAN with spin–orbit coupling Fermi sheets at 295 K, for the sum over their triangles, in our DFT code (16 atoms): 807 s on 32 vCPUs (AMD EPYC)."]}